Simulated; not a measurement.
{"formula": "CaYCuS3", "space_group": "Pnma", "property": "electric field gradients and quadrupole couplings", "method": {"name": "r²SCAN", "program": "dft", "known_error": "In our tests on 74 crystals, 83 quadrupole couplings of various elements lay typically 10% from the measured ones, and within 25% four times in five, though small ones can be far off."}, "notes": ["The gradients are for atoms at rest. Vzz is the tensor's principal value of largest size. A coupling is the size of eQVzz/h, for the isotope's tabulated quadrupole moment Q (Stone, IAEA, INDC(NDS)-0833, 2021). A site's number counts its element's sites in the structure's order.", "The remaining notes are on the crystal's structure and ground state.", "r²SCAN puts Cu's and Ag's filled d levels too high, so such a compound's gap is typically 0.6 to 1.1 eV too narrow, and can close."], "caution": "Some of these results are doubtful; see the notes after them.", "structure": {"cell": {"a": 10.252, "b": 3.847, "c": 12.556}, "sites": [["Ca", "4c", 0.2144, 0.25, 0.0006], ["Y", "4c", 0.4795, 0.25, 0.2376], ["Cu", "4c", 0.2698, 0.25, 0.7266], ["S", "4c", 0.1035, 0.25, 0.6033], ["S", "4c", 0.236, 0.25, 0.3345], ["S", "4c", 0.4507, 0.25, 0.6159]], "relaxed_in": "r²SCAN", "starting_structure": "a calculated one from the Open Quantum Materials Database"}, "values": {"sites": {"Ca": {"Vzz_1e21_V_per_m2": -0.97, "asymmetry": 0.46, "isotope": "43Ca", "quadrupole_coupling_size_MHz": 0.955, "highest_NQR_line_MHz": 0.2}, "Y": {"Vzz_1e21_V_per_m2": 2.47, "asymmetry": 0.34}, "Cu": {"Vzz_1e21_V_per_m2": -1.18, "asymmetry": 0.39, "Vzz_axis": "towards a neighbouring S", "isotope": "63Cu", "quadrupole_coupling_size_MHz": 6.28, "highest_NQR_line_MHz": 3.22}, "S1": {"Vzz_1e21_V_per_m2": 3.9, "asymmetry": 0.07, "isotope": "33S", "quadrupole_coupling_size_MHz": 6.55, "highest_NQR_line_MHz": 3.28}, "S2": {"Vzz_1e21_V_per_m2": -3.81, "asymmetry": 0.98, "isotope": "33S", "quadrupole_coupling_size_MHz": 6.39, "highest_NQR_line_MHz": 3.67}, "S3": {"Vzz_1e21_V_per_m2": 3.86, "asymmetry": 0.06, "isotope": "33S", "quadrupole_coupling_size_MHz": 6.47, "highest_NQR_line_MHz": 3.24}}}, "ground_state": {"method": "r²SCAN", "program": "dft", "energy_above_hull_meV_per_atom": 0, "magnetic_order": "none"}, "notes_on_the_results": {"notes": ["By Löwdin's projections, Cu's d orbitals hold 9.77 electrons, and dxy + dx²−y² − (dxz + dyz)/2 − dz² is +0.01, with z along the axis of Vzz. These counts move charge from anions to cations, so they compare only between sites with like neighbours, and to about 0.03 electron. A positive imbalance makes Vzz more positive, but uneven p orbitals, which aren't counted, often outweigh it.", "Where the asymmetry is near 1, Vzz's sign and axis say little."]}, "run_times": {"this_property": ["r²SCAN single point with electric field gradients (24 atoms, 84 k-points): 12 s on 16 vCPUs (AMD EPYC).", "r²SCAN single point (24 atoms, 84 k-points): 16 s on 16 vCPUs (AMD EPYC).", "Together these used 7.5 vCPU-minutes."]}}